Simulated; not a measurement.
{"formula": "WSi2", "space_group": "I4/mmm", "property": "dilute substitutional solute", "of": {"solute": "Se"}, "method": {"name": "r²SCAN supercell, relaxed in a fixed cell and corrected for its strain", "program": "dft", "known_error": "In pure non-magnetic metals, plain r²SCAN missed 22 measured heats of solution by 0.13 eV on average and up to 0.5, 32 changes of volume by 0.6 Å³ and up to 3.8, with transition metals' the worst, and 18 bindings with a vacancy by 0.07 eV and up to 0.2, and all three heats at saturation were 0.3 to 0.7 eV too high; no compound was checked."}, "notes": ["One atom of Se took the place of one of Si or W in a supercell of 60 atoms that repeats every 10.2 Å, and the atoms were relaxed in the fixed cell. Each of two unlike sites was calculated.", "No site between the atoms was calculated. Each relaxation kept its starting symmetry, so a lower form with less would have been missed. Zero-point motion and the entropy of vibrations are left out.", "The values leave out spin–orbit coupling."], "caution": "Some of these results are doubtful; see the notes after them.", "structure": {"cell": {"a": 3.212, "c": 7.803}, "sites": [["W", "2a", 0, 0, 0], ["Si", "4e", 0, 0, 0.3349]], "relaxed_in": "r²SCAN", "starting_structure": "a measured one from the Crystallography Open Database"}, "values": {"replaces": "Si", "heat_of_solution_from_its_element_eV": 2.24, "chemical_potential_of_the_replaced_atom_for_that_heat_from_its_element_eV": -0.46, "heat_of_solution_at_saturation_eV": 3.15, "change_of_volume_Å3_per_solute_atom": 4.7, "strongest_binding_with_a_neighbouring_vacancy_that_is_not_rare_at_that_chemical_potential_eV": null}, "ground_state": {"method": "r²SCAN", "program": "dft", "energy_above_hull_meV_per_atom": 0, "magnetic_order": "none"}, "notes_on_the_results": {"notes": ["With a vacancy of Si at 2.58 Å, a check fails. The electrons or holes that it frees crowd the bands of so small a supercell, which can make its energy far too high. So any figure below for the binding energy is only as calculated, and doesn't count as a value.", "Its heat of solution on Si is 2.24 eV, counted from trigonal Se (space group P3_121). That is for the growth of the host that favours the solute most, with a chemical potential, counted from the element at 0 K, of −0.46 eV for Si, in equilibrium with solid W₃Si₄ from Alexandria. It would be 7.09 eV on W, in the growth that favours each. So those differences aren't site preferences. In a growth in which the host is poorest in Si, the Se prefers the site of Si to that of W by 5.76 eV. In a growth in which the host is poorest in W, the Se prefers the site of Si to that of W by 4.39 eV. At saturation the heat on Si is 3.15 eV, with chemical potentials, counted from the elements at 0 K, of −0.67 eV for Se and −0.22 eV for Si, in equilibrium with solid WSe₂ from the Materials Project. The higher that is, the less dissolves.", "Relaxing moves the nearest atoms: 5 Si by 0.09 Å outwards on average; 5 W by under 0.01 Å on average. By the cell's stress and the host's bulk modulus, each atom of Se would swell the crystal by 4.7 Å³, or 35% of a mean atom's volume. For the fixed cell's strain, 0.01 eV has been taken off its energy there. No moment was put on the solute.", "Its binding energy with a vacancy of Si at 2.58 Å is 1.81 eV, so they attract. There the Se, which is on Si, moves 0.27 Å towards the empty site. With other neighbours it is 1.49 eV for Si at 2.63 Å, 1.10 eV for W at 2.61 Å and 0.74 eV for W at 2.61 Å. Each is counted from the solute and the vacancy in cells of their own, with every cell corrected for its strain. A lone vacancy takes 1.91 eV on Si and 3.13 eV on W, in the growth for which the heat of solution is given. A kind that takes over 0.3 eV more than the cheapest is rare, and its binding doesn't count.", "With the Se on W, a check fails. The electrons or holes that it frees crowd the bands of so small a supercell, which can make its energy far too high. That bears on no value, but does on any figure above for that site or pair.", "The remaining notes are on the crystal's structure and ground state.", "Learned potentials relaxed some other structures of this formula and put them higher, and DFT didn't calculate them, so one may still be lower."]}, "run_times": {"this_property": ["Choice of a supercell: 3 s on 16 vCPUs (AMD EPYC).", "r²SCAN single point (3 atoms, 4,000 k-points): 46 s on 4 vCPUs (Intel Xeon 6975P-C).", "r²SCAN single point, 18 runs: from 13 s (3 atoms, 4,000 k-points) to 4.4 min (59 atoms, 200 k-points) on 16 vCPUs (AMD EPYC), summing to 25 min.", "r²SCAN relaxation in a fixed cell, 16 runs (3×3×3 k-mesh): from 18 s (60 atoms, 4 steps) to 83 s (59 atoms, 6 steps) on 16 vCPUs (AMD EPYC), summing to 10 min.", "Together these used 9.4 vCPU-hours.", "Its runs, timed or not, include those on the perfect crystal, but not any shared ones behind its elements' energies and its competing phases."]}}